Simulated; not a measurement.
{"formula": "Ba2Au4Sn3Ge", "space_group": "P-4m2", "property": "orbital make-up of the electronic states", "method": {"name": "r²SCAN, with Löwdin's projections of the states", "program": "our DFT code", "known_error": "In our tests on 61 crystals, our DFT code and VASP agreed within 0.05 eV on a centre and 1 point on a share nine times in ten, but another choice of orbitals often changes a share by 10 to 60% of itself, and typically moves a centre by 0.1 eV, or by 0.3 for an early metal's d and 0.7 for a metal's p."}, "notes": ["Our DFT code projects the states on free atoms' orbitals, made orthogonal by Löwdin's method, and our own script averages over energy, so counts and shares are approximate.", "A shell's centre is the mean energy of the middle 80% of its filled states, over all its element's atoms, and its marks are the means around their 10% and 90% points. Its count includes its share of the bonds, so a formally empty shell has one too.", "Energies are from the Fermi level, and states are counted down to −12 eV, or −17 for Ba 5p, Sn 5s, Sn 5p, Ge 4s and Ge 4p. A shell may have gaps between its marks, so its centre is a mean and needn't be a level. Weight in a distant band can pull a mark far out, and the centre too.", "Densities of states are of both spins, and are converged to about 5%, except beside narrow peaks and in dips. Those at the Fermi level are averaged over about 0.1 eV, so beside a steep edge they take in its tail.", "The rest of the states lies in shells that aren't named, such as most elements' outer s, or in no orbital, as between the atoms. Most metals' empty p shells aren't projected on, so their neighbours' counts and shares take in part of that weight.", "The empty d shell of Ba is projected on for the shares, and not for the counts.", "The d shell of Ba is wide enough to take in part of the neighbours' states, so its weight at the Fermi level can be too high.", "These states are calculated without spin–orbit coupling, which would split Au 5d, Ba 5p and Sn 5p."], "structure": {"cell": {"a": 4.815, "c": 11.021}, "sites": [["Ba", "2g", 0, 0.5, 0.2497], ["Au", "1a", 0, 0, 0], ["Au", "1b", 0.5, 0.5, 0], ["Au", "2g", 0, 0.5, 0.6216], ["Sn", "1c", 0.5, 0.5, 0.5], ["Sn", "2g", 0, 0.5, 0.8725], ["Ge", "1d", 0, 0, 0.5]], "relaxed_in": "r²SCAN", "starting_structure": "a calculated one from the Alexandria database"}, "values": {"filled_shells": {"Ba 5p": {"electrons_per_atom": 6.0, "centre_eV": -13.63, "lower_mark_eV": -13.7, "upper_mark_eV": -13.1}, "Au 5d": {"electrons_per_atom": 9.7, "centre_eV": -4.82, "lower_mark_eV": -5.8, "upper_mark_eV": -3.6}, "Sn 5s": {"electrons_per_atom": 1.7, "centre_eV": -7.3, "lower_mark_eV": -9.3, "upper_mark_eV": -2.2}, "Sn 5p": {"electrons_per_atom": 3.2, "centre_eV": -2.78, "lower_mark_eV": -6.3, "upper_mark_eV": -0.4}, "Ge 4s": {"electrons_per_atom": 1.8, "centre_eV": -8.04, "lower_mark_eV": -10.1, "upper_mark_eV": -2.5}, "Ge 4p": {"electrons_per_atom": 3.0, "centre_eV": -2.85, "lower_mark_eV": -6.6, "upper_mark_eV": -0.5}}, "states_at_the_fermi_level_per_eV_per_atom": 0.42, "mean_states_per_eV_per_atom_in_ranges_from_the_fermi_level": {"−1.5 to 0 eV": 0.49, "−0.3 to 0 eV": 0.47, "0 to 0.3 eV": 0.41, "0 to 1.5 eV": 0.33}, "shares_at_the_fermi_level_percent": {"Sn 5p": 40, "Ba 5d": 22, "Ge 4p": 10, "Au 5d": 10, "Sn 5s": 3, "Ge 4s": 2, "the rest": 11}, "states_at_the_fermi_level_per_eV_per_atom_of_its_element": {"Ba 5d": 0.46, "Au 5d": 0.11, "Sn 5s": 0.047, "Sn 5p": 0.56, "Ge 4s": 0.077, "Ge 4p": 0.44}}, "ground_state": {"method": "r²SCAN", "program": "our DFT code", "energy_above_hull_meV_per_atom": 14, "magnetic_order": "none"}, "notes_on_the_results": {"notes": ["Within 1.5 eV of the Fermi level the density of states, per eV and atom and averaged over about 0.1 eV, is highest (0.57) at −0.90 eV. It stays above half of that from −2.88 to +0.83 eV, which reaches beyond those 1.5 eV. Within 1.5 eV of the Fermi level it is lowest (0.23) at the upper end of that range."]}, "run_times": {"this_property": ["Our DFT code, r²SCAN single point with density of states, 2 runs (10 atoms, 256 k-points, 1,176-point k-mesh for the density of states): 40 to 41 s each on 16 vCPUs.", "Of these, the runs added for the analysis of the shells (methods run: r²SCAN) used 11 vCPU-minutes.", "Of these, the runs added for the analysis of the Fermi level (methods run: r²SCAN) used 11 vCPU-minutes.", "A calculation may also rest on runs that weren't added for it."]}}